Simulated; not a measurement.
{"title": "Solution and diffusion of O in amorphous Cu₅₀Ta₅₀", "host": "amorphous Cu₅₀Ta₅₀", "guest": "O", "method": "Plane-wave PAW DFT in VASP 6.6.1, as means over periodic cells of 100 to 120 atoms that learned potentials quenched. The learned potential PET-MAD-S 1.6 mapped the guest's sites and hops. r²SCAN chose among them, and relaxed the lowest site and the highest saddle. PBEsol and RPBE are single points on those structures, scaled to their own volumes of the host, and may themselves prefer others. The searches, relaxations and vibrations used 400 eV, the k-point (¼, ¼, ¼), Gaussian smearing of 0.15 eV and, for most elements, cheaper PAW files. The final single points used 500 eV, a shifted 2×2×2 mesh and smearing of 0.1 eV, extrapolated to none, with the files O_GW_new, Cu_GW, Ta_pv. Atoms were moved without spin. r²SCAN's final run was repeated from starting moments for the glass alone, and for another structure if that or a rough test of its own gained over 0.01 eV. The lower counts, and the other methods have no spin. r²SCAN favours moments, so a few μB in a cell needn't mean that the real glass is magnetic. The potential's own forces on the glass alone were subtracted from it, and we added weak springs against the glass's rearrangements, which it puts too low. Sites and tops were ranked by DFT's single points, less the potential's estimate of their further relaxation, and it also chose the steps of DFT's relaxations. The highest saddle was converged on DFT's forces, has a negative curvature along its mode, and was relaxed to both sides. The energies of the other sites and tops are r²SCAN's single points at structures that the potential relaxed, and so are too high, and can lie over the converged saddle. The chain's neighbours and jumps are all the potential's, and its sample of places is spread evenly over the potential's ranking.", "lab_check": "This sort of case hasn't been checked against measurements. For H in metallic glasses, the same calculation mostly gave barriers that were too high, by 30 to 80%, and too low a D.", "known_errors": "Six cells with H, O or F were repeated in r²SCAN in four ways: on a 3×3×3 mesh, at 600 eV with more exact PAW files, relaxed on the final settings, and in a second program (our DFT code). The activation energy of diffusion moved by at most 0.08 eV or 6%, and the solution energy by at most 0.03 eV or 14% for H, and 0.11 eV or 3% for O and F. The search can err by more. A harder map, from another seed, changed neither energy in three cells with H. In six with O or F it left the solution energy alone, and changed the activation energy by −7 to +3%, or once by −13% through a fall of the glass's own. In three with Cl it moved the solution energy by −0.9 to +0.2 eV (up to 70%), and the activation energy by −8 to +39%. Relaxing four more sites in DFT gave a lower total energy in 2 of 12 cells with O or F, by 8 and 24% of the activation energy, perhaps through falls of the glass's own. No other guest had these tests. They came before a further search, with the guest in each host atom's place, which a cell names if it had it. Between the cells of one glass, the activation energy of diffusion has a standard deviation of about 15%. The solution energy's is 0.06 eV for H in alloys and 0.2 eV in nitrides and carbides (of a typical 0.4 eV), 0.2 to 0.3 eV for N, O and F (about 10%), 0.3 to 0.4 eV for B, C and Cl (35 to 50%), and 0.2, 0.45 and 0.7 eV for He, S and Ar (about 20%). Br's is 0.7 eV, as large as its typical value. A smaller difference between two hosts may be chance.", "the_host": {"cells": "3 periodic cells with no surface, chosen from four or five for a low energy and no strong Bragg peak, though so small a cell can be partly ordered or demixed. Learned potentials quenched them from the melt (NEP89, under 1 GPa, at about 2 K/ps; PET-MAD-S 1.6 at about 50 K/ps). The learned PET-MAD-S 1.6 annealed each briefly and kept whichever of 550 or more local disturbances, swaps of unlike atoms among them, lowered it, and r²SCAN relaxed it to about zero stress, in our DFT code, which also gave its density and modulus. Such a glass can still settle further, and a deposited film can be more porous, less pure or crystalline.", "atoms_in_a_cell": {"Cu": 50, "Ta": 50}, "density_g_cm3": 13.54, "rough_bulk_modulus_GPa": 190.0}, "definitions": "The guest is one added, neutral atom in a cell of fixed size. No atom is taken out, so a slow reaction with the film could end lower. Its solution energy is that of the lowest site found, over the glass and one atom's share of triplet O₂ gas, in the same method. The activation energy of permeation is that of the highest saddle on the lowest chain of hops found that repeats without end, in whichever direction is easiest, from the same zero, and can be negative. That of diffusion is the difference of the two. Both are for a dilute guest that has found the lowest site, with no pores, surfaces or other guests, and none of the three includes vibrations. A chain restores the glass once in each period, so any easier way that leaves it changed, as by trading places with its atoms, is missed. Sites at which the potential shows that the glass has had a fall of its own aren't used. Where DFT still finds that the glass's moves at the site or the saddle lower it without the guest, that energy counts from the lower glass. The guest's own damage can hide such a fall, and none is taken out of the total energies of the chain and the other places. Vibrations are the guest's own, harmonic, with the host held, and at the saddle the two highest count. All three can be real there, since the unstable mode also moves the host. A zero-point term is to be added to its energy. D can be off by several orders of magnitude, and by most when cold. It's the chain's mean squared jump times the quantum harmonic rate from the lowest site over the highest saddle, with no tunnelling, no other sites filled and no other saddles. Its mean over the cells is geometric. A partial volume comes from the rise in pressure and the host's rough bulk modulus, and so does the estimated change at a relaxed volume, which isn't included in any value. Neighbours are at most 15% farther than the nearest atom, or 28% once each distance is divided by the sum of the two covalent radii. atoms_near gives the x, y and z from the guest, in Å, of the atoms within 3.4 Å. Charges are Bader's.", "means_over_the_cells": {"solution_energy_eV": {"r²SCAN": -4.18, "PBEsol": -4.07, "RPBE": -3.45}, "activation_energy_of_permeation_eV": {"r²SCAN": -2.27, "PBEsol": -2.22, "RPBE": -1.72}, "activation_energy_of_diffusion_eV": {"r²SCAN": 1.91, "PBEsol": 1.85, "RPBE": 1.73}, "zero-point_terms_eV": {"r²SCAN": {"solution_energy": 0.03, "activation_energy_of_permeation": 0.01, "activation_energy_of_diffusion": -0.02}}, "log10_of_D_in_m²_per_s": {"25 °C": {"r²SCAN": -38.9, "PBEsol": -37.8, "RPBE": -35.9, "spread": 3.0}, "100 °C": {"r²SCAN": -32.4, "PBEsol": -31.6, "RPBE": -30.0, "spread": 2.4}, "400 °C": {"r²SCAN": -20.9, "PBEsol": -20.5, "RPBE": -19.6, "spread": 1.3}}, "log10_of_the_ideal_gas's_pressure_in_bar_that_half_fills_the_lowest_site": {"25 °C": {"r²SCAN": -131.3, "PBEsol": -127.6, "RPBE": -106.6, "spread": 24.7}, "100 °C": {"r²SCAN": -103.0, "PBEsol": -100.1, "RPBE": -83.3, "spread": 19.7}, "400 °C": {"r²SCAN": -52.9, "PBEsol": -51.3, "RPBE": -42.0, "spread": 10.9}}}, "methods_agree_on_the_sign_of": {"solution_energy": true, "activation_energy_of_permeation": true}, "methods'_spread_as_a_%_of_the_activation_energy_of_diffusion": 9, "by_cell": {"cell 1": {"search": "On the potential, 220 starts, 100 shakes of the lower sites and 317 rough paths gave sites at 134 places over 1 Å apart, and 24 saddles. No saddles were found to join 1 of the paths that were refined, which count by their highest points. In its further search for the lowest site, 1121 starts had the guest in a host atom's place, and that atom in a hole beside it.", "solution_energy_eV": {"r²SCAN": -4.16, "PBEsol": -4.07, "RPBE": -3.36}, "activation_energy_of_permeation_eV": {"r²SCAN": -2.12, "PBEsol": -2.07, "RPBE": -1.63}, "activation_energy_of_diffusion_eV": {"r²SCAN": 2.04, "PBEsol": 2.0, "RPBE": 1.73}, "r²SCAN": {"lowest_site": {"neighbours_Å": "Ta 2.12, Ta 2.15, Ta 2.17, Ta 2.24, Ta 2.25, Ta 2.31", "charge_e": -1.39, "cell's_moment_μB": {"with_the_guest": 0.0, "glass_alone": 0.0}, "wavenumbers_per_cm": "358, 448, 512", "partial_volume_Å³": 4.1, "estimated_change_at_a_relaxed_volume_eV": -0.01, "host's_largest_move_Å": "Ta 0.23", "without_the_guest": "the glass relaxes back", "atoms_near": "Ta 0.88 -1.91 0.27; Ta -0.21 0.23 2.12; Ta -0.61 1.99 -0.59; Ta 1.93 1.13 0.13; Ta -0.23 -0.62 -2.15; Ta -2.28 -0.38 -0.08; Cu 2.43 -0.70 -1.65; Cu -1.66 -2.29 1.72"}, "highest_saddle": {"neighbours_Å": "Cu 1.93, Ta 2.01, Ta 2.06, Ta 2.36", "charge_e": -1.26, "cell's_moment_μB": {"with_the_guest": 0.0, "glass_alone": 0.0}, "wavenumbers_per_cm": "202i, 426, 548", "partial_volume_Å³": 8.8, "estimated_change_at_a_relaxed_volume_eV": -0.04, "host's_largest_move_Å": "Ta 0.52", "without_the_guest": "the glass relaxes back", "atoms_near": "Cu -1.45 -0.64 -1.11; Ta 1.69 -0.66 0.87; Ta -0.53 1.93 0.49; Ta -1.45 -0.77 1.70; Ta 1.22 1.58 -1.70; Cu 0.20 -2.40 -1.39; Cu 2.14 1.85 1.05; Cu 2.26 -0.95 -1.86; Ta 0.54 0.82 2.96; Cu -3.06 0.82 0.04; Cu 0.56 -2.60 1.87"}, "total_energies_over_the_lowest_site's_on_the_searches'_settings_eV": {"an_even_sample_of_the_places": [["1 Cu, 5 Ta", 0.56], ["1 Cu, 4 Ta", 0.93], ["1 Cu, 4 Ta", 1.28], ["2 Cu, 3 Ta", 1.38], ["1 Cu, 3 Ta", 1.63], ["1 Cu, 3 Ta", 1.9], ["1 Cu, 3 Ta", 1.74], ["1 Cu, 4 Ta", 2.09], ["1 Cu, 3 Ta", 2.39], ["2 Cu, 3 Ta", 2.61]], "one_period_of_the_chain": [{"from": "1 Cu, 4 Ta", "site_eV": 0.93, "jump_Å": 2.7, "through": "1 Cu, 3 Ta", "converged_saddle_eV": 1.95}, {"from": "4 Ta", "site_eV": 1.15, "jump_Å": 1.8, "through": "3 Ta", "top_eV": 1.6}, {"from": "5 Ta", "site_eV": 0.93, "jump_Å": 1.4, "through": "4 Ta", "top_eV": 1.07}, {"from": "6 Ta", "site_eV": 0.1, "jump_Å": 1.8, "through": "3 Ta", "top_eV": 1.41}, {"from": "4 Ta", "site_eV": 1.41, "jump_Å": 2.0, "through": "4 Ta", "rough_path's_top_eV": 1.78}, {"from": "4 Ta", "site_eV": 1.69, "jump_Å": 1.4, "through": "4 Ta", "top_eV": 1.43}, {"from": "5 Ta", "site_eV": 0.93, "jump_Å": 0.7, "through": "5 Ta", "top_eV": 1.04}, {"from": "4 Ta", "site_eV": 0.62, "jump_Å": 1.4, "through": "4 Ta", "top_eV": 1.08}, {"from": "1 Cu, 5 Ta", "site_eV": 1.01, "jump_Å": 1.8, "through": "1 Cu, 3 Ta", "top_eV": 1.66}, {"from": "4 Ta", "site_eV": 0.75, "jump_Å": 1.4, "through": "3 Ta", "top_eV": 1.24}, {"from": "4 Ta", "site_eV": 0.72, "jump_Å": 1.5, "through": "1 Cu, 3 Ta", "top_eV": 1.33}]}}}, "cell 2": {"search": "On the potential, 220 starts, 100 shakes of the lower sites and 221 rough paths gave sites at 149 places over 1 Å apart, and 37 saddles. No saddles were found to join 3 of the paths that were refined, which count by their highest points. In its further search for the lowest site, 1136 starts had the guest in a host atom's place, and that atom in a hole beside it.", "solution_energy_eV": {"r²SCAN": -4.08, "PBEsol": -3.94, "RPBE": -3.42}, "activation_energy_of_permeation_eV": {"r²SCAN": -2.63, "PBEsol": -2.57, "RPBE": -1.97}, "activation_energy_of_diffusion_eV": {"r²SCAN": 1.45, "PBEsol": 1.37, "RPBE": 1.45}, "r²SCAN": {"lowest_site": {"neighbours_Å": "Ta 2.02, Ta 2.05, Ta 2.09, Ta 2.11", "charge_e": -1.3, "cell's_moment_μB": {"with_the_guest": 0.0, "glass_alone": 0.0}, "wavenumbers_per_cm": "393, 428, 623", "partial_volume_Å³": 7.4, "estimated_change_at_a_relaxed_volume_eV": -0.03, "host's_largest_move_Å": "Ta 0.33", "without_the_guest": "the glass relaxes back", "atoms_near": "Ta -0.78 1.79 0.55; Ta 1.41 -1.47 -0.24; Ta -0.56 0.22 -2.00; Ta -1.77 -1.07 0.40; Cu 1.77 0.38 2.08; Cu -0.67 0.23 2.76; Cu 2.55 0.61 -1.41; Cu 1.10 2.64 -1.00; Cu -0.37 -2.14 2.37; Ta -0.61 -2.54 -2.14"}, "highest_saddle": {"neighbours_Å": "Ta 2.00, Ta 2.01, Ta 2.04, Ta 2.13", "charge_e": -1.33, "cell's_moment_μB": {"with_the_guest": 0.0, "glass_alone": 0.0}, "wavenumbers_per_cm": "269, 493, 586", "partial_volume_Å³": 7.5, "estimated_change_at_a_relaxed_volume_eV": -0.03, "host's_largest_move_Å": "Ta 0.50", "without_the_guest": "the glass relaxes back", "atoms_near": "Ta -1.98 -0.25 0.16; Ta 1.07 0.57 -1.60; Ta 0.64 1.24 1.48; Ta 0.60 -1.56 1.33; Cu -1.64 0.32 -2.34; Cu -1.19 -2.10 -1.67; Ta 3.03 -0.22 0.14; Ta -1.24 2.78 -0.86"}, "total_energies_over_the_lowest_site's_on_the_searches'_settings_eV": {"an_even_sample_of_the_places": [["5 Ta", 0.25], ["5 Ta", 0.83], ["4 Ta", 0.88], ["4 Ta", 1.3], ["2 Cu, 3 Ta", 1.2], ["2 Cu, 3 Ta", 1.38], ["2 Cu, 2 Ta", 1.61], ["4 Ta", 1.6], ["1 Cu, 3 Ta", 2.03], ["3 Cu, 1 Ta", 2.81]], "one_period_of_the_chain": [{"from": "4 Ta", "site_eV": 0.87, "jump_Å": 1.6, "through": "4 Ta", "converged_saddle_eV": 1.5}, {"from": "5 Ta", "site_eV": 1.13, "jump_Å": 0.8, "saddle": "none on the potential"}, {"from": "5 Ta", "site_eV": 1.45, "jump_Å": 1.4, "through": "4 Ta", "top_eV": 1.55}, {"from": "5 Ta", "site_eV": 0.25, "jump_Å": 1.7, "through": "4 Ta", "top_eV": 1.02}, {"from": "5 Ta", "site_eV": 0.5, "jump_Å": 1.6, "through": "5 Ta", "top_eV": 1.45}, {"from": "1 Cu, 4 Ta", "site_eV": 0.78, "jump_Å": 0.7, "through": "4 Ta", "top_eV": 0.87}, {"from": "5 Ta", "site_eV": 0.74, "jump_Å": 1.7, "through": "3 Ta", "top_eV": 1.29}, {"from": "4 Ta", "site_eV": 0.72, "jump_Å": 1.4, "through": "4 Ta", "top_eV": 1.16}, {"from": "4 Ta", "site_eV": 0.78, "jump_Å": 1.4, "through": "3 Ta", "top_eV": 1.37}, {"from": "1 Cu, 4 Ta", "site_eV": 0.93, "jump_Å": 1.5, "through": "2 Cu, 3 Ta", "top_eV": 1.48}, {"from": "2 Cu, 3 Ta", "site_eV": 1.2, "jump_Å": 0.7, "through": "2 Cu, 4 Ta", "top_eV": 1.36}, {"from": "2 Cu, 4 Ta", "site_eV": 1.34, "jump_Å": 1.5, "through": "4 Ta", "top_eV": 1.54}]}}}, "cell 3": {"search": "On the potential, 220 starts, 100 shakes of the lower sites and 406 rough paths gave sites at 153 places over 1 Å apart, and 75 saddles. No saddles were found to join 7 of the paths that were refined, which count by their highest points. In its further search for the lowest site, 1125 starts had the guest in a host atom's place, and that atom in a hole beside it.", "solution_energy_eV": {"r²SCAN": -4.3, "PBEsol": -4.19, "RPBE": -3.57}, "activation_energy_of_permeation_eV": {"r²SCAN": -2.05, "PBEsol": -2.02, "RPBE": -1.55}, "activation_energy_of_diffusion_eV": {"r²SCAN": 2.24, "PBEsol": 2.17, "RPBE": 2.02}, "r²SCAN": {"lowest_site": {"neighbours_Å": "Ta 2.08, Ta 2.16, Ta 2.20, Ta 2.20, Ta 2.21", "charge_e": -1.37, "cell's_moment_μB": {"with_the_guest": 0.0, "glass_alone": 0.0}, "wavenumbers_per_cm": "377, 403, 486", "partial_volume_Å³": 4.9, "estimated_change_at_a_relaxed_volume_eV": -0.02, "host's_largest_move_Å": "Cu 4.63", "without_the_guest": "the glass relaxes to another state, at -0.09 eV on the searches' settings", "atoms_near": "Ta 0.07 0.86 1.90; Ta 2.02 -0.56 -0.49; Ta -0.21 -2.13 0.50; Ta 0.05 1.99 -0.94; Ta -2.18 0.17 0.35; Cu 0.11 -1.53 -2.35; Cu 2.29 1.82 0.80; Cu -2.28 -2.00 -1.24; Cu 2.58 -0.34 2.12"}, "highest_saddle": {"neighbours_Å": "Ta 1.98, Cu 2.02, Ta 2.06, Ta 2.18, Ta 2.46", "charge_e": -1.29, "cell's_moment_μB": {"with_the_guest": 0.0, "glass_alone": 0.0}, "wavenumbers_per_cm": "145, 411, 581", "partial_volume_Å³": 7.9, "estimated_change_at_a_relaxed_volume_eV": -0.04, "host's_largest_move_Å": "Cu 0.54", "without_the_guest": "the glass relaxes back", "atoms_near": "Ta -1.90 0.51 0.24; Cu 1.90 -0.48 0.50; Ta 0.12 -0.76 -1.91; Ta 0.55 1.96 -0.77; Ta -0.12 -0.77 2.33; Cu 0.62 1.76 2.01; Cu 0.65 -2.70 0.73; Ta -1.82 -2.42 -0.17; Cu -1.55 1.85 -2.33"}, "total_energies_over_the_lowest_site's_on_the_searches'_settings_eV": {"an_even_sample_of_the_places": [["4 Ta", 1.02], ["4 Ta", 1.27], ["1 Cu, 4 Ta", 1.51], ["4 Ta", 1.54], ["2 Cu, 4 Ta", 1.69], ["2 Cu, 2 Ta", 1.88], ["3 Ta", 2.04], ["1 Cu, 4 Ta", 2.07], ["2 Cu, 4 Ta", 2.28], ["5 Cu, 1 Ta", 2.95]], "one_period_of_the_chain": [{"from": "2 Cu, 4 Ta", "site_eV": 1.36, "jump_Å": 2.1, "through": "1 Cu, 4 Ta", "converged_saddle_eV": 2.25}, {"from": "1 Cu, 4 Ta", "site_eV": 2.07, "jump_Å": 1.4, "through": "4 Ta", "top_eV": 2.11}, {"from": "4 Ta", "site_eV": 1.42, "jump_Å": 1.5, "through": "4 Ta", "top_eV": 1.78}, {"from": "4 Ta", "site_eV": 1.27, "jump_Å": 1.4, "through": "1 Cu, 3 Ta", "top_eV": 1.87}, {"from": "2 Cu, 4 Ta", "site_eV": 1.71, "jump_Å": 1.4, "through": "2 Cu, 3 Ta", "top_eV": 1.92}, {"from": "2 Cu, 4 Ta", "site_eV": 1.69, "jump_Å": 1.2, "through": "1 Cu, 3 Ta", "top_eV": 2.16}, {"from": "1 Cu, 3 Ta", "site_eV": 2.22, "jump_Å": 1.8, "saddle": "none on the potential"}, {"from": "1 Cu, 4 Ta", "site_eV": 1.31, "jump_Å": 1.5, "through": "1 Cu, 3 Ta", "top_eV": 2.1}, {"from": "1 Cu, 4 Ta", "site_eV": 1.36, "jump_Å": 1.5, "through": "1 Cu, 3 Ta", "top_eV": 2.03}, {"from": "1 Cu, 4 Ta", "site_eV": 1.59, "jump_Å": 0.3, "through": "1 Cu, 4 Ta", "top_eV": 1.48}, {"from": "5 Ta", "site_eV": 1.27, "jump_Å": 2.4, "through": "4 Ta", "rough_path's_top_eV": 1.84}, {"from": "4 Ta", "site_eV": 1.49, "jump_Å": 1.5, "through": "4 Ta", "top_eV": 1.65}, {"from": "4 Ta", "site_eV": 1.23, "jump_Å": 1.6, "through": "4 Ta", "top_eV": 2.13}, {"from": "1 Cu, 4 Ta", "site_eV": 1.76, "jump_Å": 1.7, "through": "1 Cu, 4 Ta", "top_eV": 2.05}, {"from": "5 Ta", "site_eV": 0.92, "jump_Å": 0.7, "through": "4 Ta", "top_eV": 1.51}, {"from": "4 Ta", "site_eV": 1.6, "jump_Å": 1.4, "through": "4 Ta", "top_eV": 1.87}, {"from": "4 Ta", "site_eV": 1.4, "jump_Å": 0.6, "through": "4 Ta", "top_eV": 1.38}, {"from": "5 Ta", "site_eV": 1.36, "jump_Å": 2.3, "through": "4 Ta", "rough_path's_top_eV": 1.72}, {"from": "4 Ta", "site_eV": 1.48, "jump_Å": 1.3, "through": "4 Ta", "top_eV": 1.54}, {"from": "4 Ta", "site_eV": 1.54, "jump_Å": 1.1, "through": "4 Ta", "top_eV": 1.55}, {"from": "4 Ta", "site_eV": 1.43, "jump_Å": 0.4, "through": "4 Ta", "top_eV": 1.3}, {"from": "5 Ta", "site_eV": 1.23, "jump_Å": 0.9, "through": "4 Ta", "top_eV": 1.41}, {"from": "5 Ta", "site_eV": 1.34, "jump_Å": 1.7, "through": "4 Ta", "top_eV": 1.4}, {"from": "4 Ta", "site_eV": 1.02, "jump_Å": 1.7, "through": "1 Cu, 3 Ta", "top_eV": 1.78}]}}}}, "doubts": ["Some of these results are doubtful; see the notes after them."], "notes_on_the_results": {"doubts": ["In cell 3, some or all of the glass's moves at the lowest site lead, without the guest, to a state 0.04 eV lower in r²SCAN. That energy counts from the lower glass, and the values that rest on it are unsure by as much.", "In cell 3, at the lowest site one of the host's Cu atoms has moved 4.6 Å, to another place. The search can miss lower sites of that sort, and the way to this one wasn't calculated."]}, "run_times": ["r²SCAN relaxation of the glass alone, in VASP, 3 runs (100 atoms): 482 to 1,028 s each on 16 vCPUs (AMD EPYC, Intel Xeon).", "a map of the guest's sites and hops on the learned potential PET-MAD-S 1.6, 3 runs (101 atoms): 1,881 to 4,138 s each on 32 vCPUs (AMD EPYC).", "r²SCAN single points, relaxations and vibrations at the guest's sites, in VASP, 5 runs (101 atoms): 1,727 to 4,670 s each on 32 vCPUs (AMD EPYC, Intel Xeon).", "final r²SCAN single point without spin, in VASP, 11 runs (100 to 101 atoms): 947 to 3,383 s each on 32 vCPUs (AMD EPYC, Intel Xeon).", "final r²SCAN single point with spin, in VASP, 3 runs (100 atoms): 2,118 to 3,767 s each on 32 vCPUs (AMD EPYC).", "r²SCAN single points with and without spin, in VASP, 8 runs (100 to 101 atoms): 763 to 1,188 s each on 16 vCPUs (AMD EPYC, Intel Xeon).", "final PBEsol single point without spin, in VASP, 11 runs (100 to 101 atoms): 449 to 852 s each on 32 vCPUs (AMD EPYC, Intel Xeon).", "final RPBE single point without spin, in VASP, 11 runs (100 to 101 atoms): 519 to 1,780 s each on 32 vCPUs (AMD EPYC, Intel Xeon).", "r²SCAN relaxation of the glass with its guest taken out, in VASP, 9 runs (100 atoms): 1,118 to 2,000 s each on 16 vCPUs (AMD EPYC, Intel Xeon).", "r²SCAN single points, saddles and vibrations along the guest's chains of hops, in VASP, 3 runs (101 atoms): 9,502 to 23,429 s each on 32 vCPUs (AMD EPYC, Intel Xeon).", "the guest in the host's atoms' places, on the learned potential PET-MAD-S 1.6, 3 runs (101 atoms): 2,007 to 2,294 s each on 32 vCPUs (AMD EPYC).", "r²SCAN single points of the guest's gas or crystal, in VASP (2 atoms): 526 s on 16 vCPUs (AMD EPYC).", "PBEsol single points of the guest's gas or crystal, in VASP (2 atoms): 488 s on 16 vCPUs (AMD EPYC).", "RPBE single points of the guest's gas or crystal, in VASP (2 atoms): 416 s on 16 vCPUs (AMD EPYC)."]}